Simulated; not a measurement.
{"property": "how strain changes a hop's barrier", "host": "rutile SnO2", "formula": "SnO2", "defect": "an interstitial N", "symbol": "N_i", "method": "Plane-wave PAW DFT, in a supercell of 120 sites with one k-point away from Γ, Gaussian smearing of 0.01 eV and no symmetry, at 0 K and without vibrations, dispersion or spin–orbit coupling. The starts are the lowest form and the highest saddle of the lowest path for long-range travel that a search with elastic bands had found in r²SCAN, without strain and with an older build. r²SCAN relaxed the atoms to 0.005 eV/Å without strain, and to 0.01 at each strain of the series. The saddle, to twice those forces, came from a minimum-mode search that tested its curvature and order once but not its ends, and was mostly followed by relaxations across that mode and our own Newton steps along it. HSE06 and PBEsol each moved the atoms again, without strain. Each method has its own lattice and elastic constants, and its cutoff's middle is 570 eV in r²SCAN, 510 eV in HSE06 and 510 eV in PBEsol. Each relaxed cell was searched for lower electronic states. A strained one starts from the unstrained structure and magnetic order, so another form may come lower under strain. Dipoles come from the stress less the perfect supercell's, averaged over the defect's own symmetry. Charged formation energies have Kumagai and Oba's correction, with r²SCAN's static permittivity and its slope in the strain. Their dipoles take the band edge's own slope, in place of the program's estimated offset. A barrier is a plain difference of energies.", "known_error": "This kind missed its check against measurements. The main methods missed five measured migration volumes, all small, by 93% of their mean size on average. Only one was in a host with a gap, germanium, where r²SCAN has the right sign but over twice the size. No saddle's anisotropy was checked. A migration volume can depend on the supercell's size, mostly in oxides and Ge. In r²SCAN a larger supercell changed 13 of 77 migration volumes by over 10% and 0.5 Å³, with a median of 19% among those. Ten of them were among the 32 in oxides, and two among the five in Ge.", "definitions": "Strain and stress are positive in tension. The conventional cell's a lies along x and its b in the plane of x and y, and tensors are listed as xx, yy, zz, yz, xz and xy. The elastic dipole is minus the formation energy's slope in the strain, with the atoms' chemical potentials fixed. The relaxation volume is that energy's slope in the pressure, where 1 Å³ is 6.24 meV/GPa. It's the crystal's change of volume at a fixed number of sites. An atom's listed neighbours are only its nearest, and may leave out bonds that are over about a tenth longer. A charged defect's values depend on where its electrons go, and have the Fermi level tied to the valence band's top unless they name the conduction band. Where a strain splits either edge, dipoles and slopes take its mean. The barrier is the saddle's energy over the lowest form's, which needn't lie beside it, and leaves out the defect's formation. The migration dipole is the saddle's less the mean over the lowest form's orientations, and a positive migration volume means that pressure raises the barrier. Under biaxial strain the crystal is a film on the named plane with a free face, and under uniaxial stress a bar along the named direction with free sides, both by linear elasticity. Slopes are for the printed orientation under each equivalent plane or direction. The series takes at each sign the one that lowers the energy most, as if the defect could turn, and does so for the form and the saddle separately, so it gives the easiest copy of this hop, which needn't be enough for long-range travel. The barrier's slopes hold only while a strain splits the lowest form's orientations by less than kT.", "notes": ["This charge needn't be the stable one at a given Fermi level.", "Without strain, one such path runs only along one line, or any equivalent one, and the search found none as low that spreads further."], "host_crystal": {"space_group": "P4_2/mnm", "a_b_c_Å": {"r²SCAN": [4.76, 4.76, 3.201], "HSE06": [4.755, 4.755, 3.188], "PBEsol": [4.769, 4.769, 3.212]}, "volume_per_atom_Å3": {"r²SCAN": 12.08, "HSE06": 12.01, "PBEsol": 12.18}, "bulk_modulus_GPa": {"r²SCAN": 203, "HSE06": 206, "PBEsol": 187}, "elastic_constants_in_r²SCAN_GPa": {"C11": 255, "C12": 174, "C13": 152, "C33": 437, "C44": 100, "C66": 205}, "band_gap_eV": {"r²SCAN": 1.78, "HSE06": 2.94, "PBEsol": 0.92}, "gap_under_pressure_meV_per_GPa": {"r²SCAN": 53.5, "HSE06": 55.0, "PBEsol": 53.6}}, "lowest_form": {"charge": 3, "net_spin_μB": 0, "structure_in_r²SCAN": {"point_group_within_0.1_Å": "1", "in_words": "One N lies between the sites, with 2 O at 1.27 to 1.30 Å. The host's other largest moves are O by 0.66 Å and Sn by 0.49 Å.", "nearest_atoms_Å": ["N 0.00 0.00 0.00", "O 0.40 0.93 -0.77", "O 0.95 -0.86 0.21", "Sn 2.37 0.01 -1.27"]}, "Bader_charges_and_volumes_in_r²SCAN": "N +0.55 e and 6.7 Å³; the perfect host's O -1.31 e and 13.2 Å³; the perfect host's Sn +2.63 e and 9.9 Å³", "elastic_dipole_eV": {"r²SCAN": [14.4, 10.1, 17.6, 0.7, -1.3, -3.5], "HSE06": [15.5, 11.6, 18.6, 0.9, -1.0, -3.1], "PBEsol": [12.9, 9.0, 16.6, 0.5, -1.2, -3.5]}, "relaxation_volume_Å3": {"r²SCAN": 10.4, "HSE06": 11.2, "PBEsol": 10.2}, "relaxation_volume_with_the_Fermi_level_at_the_conduction_band_Å3": {"r²SCAN": 36.1, "HSE06": 37.7, "PBEsol": 36.0}}, "saddle": {"charge": 3, "net_spin_μB": 0, "structure_in_r²SCAN": {"point_group_within_0.1_Å": "1", "in_words": "One N lies between the sites, with 2 O at 1.35 to 1.40 Å. The host's other largest moves are Sn by 0.76 Å, O by 0.71 Å, O by 0.36 Å and O by 0.35 Å.", "nearest_atoms_Å": ["N 0.00 0.00 0.00", "O -0.65 0.61 -1.02", "O -0.51 -1.31 0.04", "O -0.79 0.71 1.27", "O 1.75 1.68 -0.02", "Sn -2.53 -0.21 -0.01"]}, "Bader_charges_and_volumes_in_r²SCAN": "N +0.46 e and 6.5 Å³", "elastic_dipole_eV": {"r²SCAN": [7.6, 10.2, 13.1, 0.4, 2.1, 6.7], "HSE06": [8.9, 11.1, 13.7, 0.7, 2.3, 5.7], "PBEsol": [6.2, 9.2, 12.7, 0.4, 2.3, 6.2]}, "relaxation_volume_Å3": {"r²SCAN": 7.6, "HSE06": 8.3, "PBEsol": 7.3}, "relaxation_volume_with_the_Fermi_level_at_the_conduction_band_Å3": {"r²SCAN": 33.3, "HSE06": 34.7, "PBEsol": 33.1}}, "hop": {"largest_moves_between_its_ends": "N by (0.0, 0.0, 1.0) Å", "barrier_eV": {"r²SCAN": 0.66, "HSE06": 0.68, "PBEsol": 0.59}, "migration_dipole_eV": {"r²SCAN": [-4.6, -2.0, -4.5, 0.4, 2.1, 6.7], "HSE06": [-4.6, -2.4, -4.8, 0.7, 2.3, 5.7], "PBEsol": [-4.8, -1.7, -3.8, 0.4, 2.3, 6.2]}, "migration_volume_Å3": {"r²SCAN": -2.8, "HSE06": -2.9, "PBEsol": -2.9}, "slopes_of_the_barrier": {"meV_per_%_of_biaxial_strain": {"(0 0 1)": {"r²SCAN": 35, "HSE06": 37, "PBEsol": 38}}, "meV_per_%_of_strain_under_uniaxial_stress": {"[1 0 0]": {"r²SCAN": 28, "HSE06": 24, "PBEsol": 32}, "[0 1 0]": {"r²SCAN": -13, "HSE06": -9, "PBEsol": -17}}}, "classical_rates_with_an_assumed_prefactor_of_1e13_per_s": {"at_400_°C": {"log10_of_hops_per_s": {"r²SCAN": 8.1, "HSE06": 7.9, "PBEsol": 8.6}, "factor_at_1_GPa_of_pressure": {"r²SCAN": 1.4, "HSE06": 1.4, "PBEsol": 1.4}, "range_of_the_methods_in_decades": 0.7}}}, "agreement_of_the_methods": "Each of the defect's volumes and slopes has 3 methods. Of the 8 that aren't close to zero, they agree on every sign, and their range is a median 7% of the largest size.", "series_in_r²SCAN": {"hydrostatic_pressure": {"volume_change_%": [-1.5, 0.0, 1.5], "pressure_GPa": [3.18, 0.0, -2.92], "lowest_form": {"mean_distance_from_N_to_its_2_nearest_O_Å": [1.29, 1.287, 1.285]}, "saddle": {"mean_distance_from_N_to_its_2_nearest_O_Å": [1.376, 1.377, 1.38]}, "barrier_eV": [0.602, 0.658, 0.708]}, "biaxial_strain_on_(0 0 1)": {"strain_%": [-2.0, -1.0, 0.0, 1.0, 2.0], "stress_GPa": [-6.9, -3.34, 0.0, 3.11, 6.0], "volume_change_per_unit_strain": 1.31, "lowest_form": {"mean_distance_from_N_to_its_2_nearest_O_Å": [1.288, 1.288, 1.287, 1.287, 1.286]}, "saddle": {"mean_distance_from_N_to_its_2_nearest_O_Å": [1.374, 1.376, 1.377, 1.381, 1.386]}, "barrier_eV": [0.562, 0.614, 0.658, 0.683, 0.693]}, "uniaxial_stress_along_[1 0 0]_unless_another_is_named": {"strain_%": [-1.0, 0.0, 1.0], "stress_GPa": [-1.27, 0.0, 1.29], "volume_change_per_unit_strain": 0.26, "lowest_form": {"direction": ["[0 1 0]", null, "[1 0 0]"], "mean_distance_from_N_to_its_2_nearest_O_Å": [1.288, 1.287, 1.288]}, "saddle": {"direction": ["[1 0 0]", null, "[0 1 0]"], "mean_distance_from_N_to_its_2_nearest_O_Å": [1.38, 1.377, 1.381]}, "barrier_eV": [0.662, 0.658, 0.679]}}, "run_times": ["r²SCAN relaxation and search for lower states of the perfect supercell, in the DFT code (120 atoms): 69 s on 8 vCPUs (AMD EPYC).", "r²SCAN relaxation and search for lower states, in the DFT code (121 atoms): 519 s on 8 vCPUs (Intel Xeon).", "r²SCAN relaxations and searches for lower states under strain of the perfect supercell, in the DFT code, 4 runs (120 atoms): 148 to 257 s each on 8 vCPUs (AMD EPYC, Intel Xeon).", "r²SCAN relaxations and searches for lower states under strain, in the DFT code (121 atoms): 1,714 s on 8 vCPUs (Intel Xeon).", "r²SCAN saddle search and search for lower states, in the DFT code (121 atoms): 1,925 s on 8 vCPUs (Intel Xeon).", "r²SCAN saddle searches and searches for lower states under strain, in the DFT code (121 atoms): 3,340 s on 8 vCPUs (Intel Xeon).", "HSE06 relaxation and search for lower states of the perfect supercell, in the DFT code (120 atoms): 27 s on one H200.", "HSE06 relaxation and search for lower states, in the DFT code (121 atoms): 26 s on one H100.", "HSE06 saddle search and search for lower states, in the DFT code (121 atoms): 85 s on one H100.", "PBEsol relaxation and search for lower states of the perfect supercell, in the DFT code (120 atoms): 44 s on 8 vCPUs (AMD EPYC).", "PBEsol relaxation and search for lower states, in the DFT code (121 atoms): 78 s on 8 vCPUs (AMD EPYC).", "PBEsol saddle search and search for lower states, in the DFT code (121 atoms): 344 s on 8 vCPUs (Intel Xeon)."]}